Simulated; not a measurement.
{"formula": "Rb2NaAl6F21", "space_group": "C2", "property": "point defect", "of": {"defect": "O on F's site", "site": ["F", "4c", 0.0347, 0.6489, 0.2861]}, "method": {"name": "HSE06 supercell at one k-point, with the atoms held where r²SCAN left them after a search in PBEsol, and corrected for its size", "program": "VASP 6.6.1, with our DFT code for the band gap and the permittivities, and pydefect 0.10.1 for the correction"}, "notes": ["Only the nearest neighbours are listed, so longer bonds may be left out.", "The remaining notes are on the crystal's structure and ground state.", "The gap of a halide in r²SCAN is typically 25 to 35% too narrow, by our tests."], "caution": "Some of these results are doubtful; see the notes after them.", "values": {"host_band_gap_eV": 9.56, "stable_charges": [1, 0, -1], "transition_levels": [{"charges": "+1/0", "above_valence_band_eV": 1.54, "below_conduction_band_eV": 8.02}, {"charges": "0/-1", "above_valence_band_eV": 4.31, "below_conduction_band_eV": 5.26}]}, "structure": {"cell": {"a": 12.044, "b": 6.975, "c": 10.149, "beta": 113.2}, "sites": [["Rb", "4c", 0.1368, 0, 0.9067], ["Na", "2a", 0, 0.4787, 0], ["Al", "4c", 0.0635, 0.4651, 0.6909], ["Al", "4c", 0.1867, 0.2154, 0.31], ["Al", "4c", 0.1867, 0.716, 0.307], ["F", "2b", 0, 0.5127, 0.5], ["F", "4c", 0.0347, 0.6489, 0.2861], ["F", "4c", 0.0526, 0.2839, 0.3397], ["F", "4c", 0.1075, 0.2239, 0.1252], ["F", "4c", 0.1231, 0.4222, 0.8757], ["F", "4c", 0.1402, 0.717, 0.12], ["F", "4c", 0.1454, 0.9647, 0.3118], ["F", "4c", 0.1603, 0.2833, 0.6641], ["F", "4c", 0.1754, 0.6495, 0.712], ["F", "4c", 0.2308, 0.4656, 0.3133], ["F", "4c", 0.2305, 0.7045, 0.4989]], "relaxed_in": "r²SCAN", "starting_structure": "a measured one from the Crystallography Open Database"}, "ground_state": {"method": "r²SCAN", "program": "our DFT code", "energy_above_hull_meV_per_atom": 1, "magnetic_order": "none"}, "notes_on_the_results": {"notes": ["By its imaginary polar vibration the perfect crystal would distort at 0 K, and these numbers are for the undistorted form.", "Charges from +1 to −1 were calculated, in a supercell of 90 atoms whose images lie 10.1 Å apart. There, at one mean-value k-point, away from Γ, VASP relaxed twelve defect structures with PBEsol, and then, with r²SCAN, the best at each charge that the defect held. A relaxation stops, often at its first step in the second functional, once it is predicted to gain under 4 meV more in the first or 8 meV in the second, and that gain is counted. One that runs out of steps may have up to 50 meV left. The size correction (after Kumagai and Oba) uses a static permittivity taken as 4.8 to 11.6 by axis. In our DFT code's perturbation theory with r²SCAN a polar vibration is imaginary, at 26i cm⁻¹, so the crystal has no static permittivity of its own, and that vibration is taken as real and very soft. Of three sites it is on the one that is lowest at a charge of −1, by 0.40 and 1.33 eV in PBEsol. Its other charges were started only there, and on another site its levels may differ. Of the eleven sites that F has, only three were calculated.", "VASP then ran HSE06 on three of the defect's structures and on the perfect cell, with the atoms held. Those are the states that were stable in r²SCAN or might become so, and the hybrid hasn't tested any other charge. The valence-band top is the perfect cell's highest level, moved by r²SCAN's step from its k-point to the true top, and the gap of 9.6 eV is HSE06's by our DFT code.", "As the Fermi level rises through the gap, the defect's charge goes from +1 to 0, then −1. (+1/0) lies 1.54 eV above the valence-band top and 8.02 eV below the conduction-band bottom. (0/−1) lies 4.31 eV above the valence-band top and 5.26 eV below the conduction-band bottom.", "Counting from the valence-band top, the study from r²SCAN's energies, in the same gap, has (+1/0) at 1.46 eV; (0/−1) at 4.33 eV.", "At a charge of −1, it has 2 Al at 1.73 Å, where F had 2 Al at 1.82 Å. At a charge of 0, with one unpaired electron and 89% of the atoms' spin on one O, it has 2 Al at 1.85 Å, where F had 2 Al at 1.82 Å. At a charge of +1, it has 1 F at 1.49 Å and 2 Al at 1.87 to 1.97 Å, where F had 2 Al at 1.82 Å, and one F atom has moved 1.4 Å towards the defect's site.", "At a charge of +1, HSE06 leaves a force of 0.8 eV/Å, net of any in the perfect cell, on an atom, so that state might gain up to some tenths of an eV by relaxing.", "In the study in r²SCAN, the last hole at a charge of +1 is bound hardly more deeply, if at all, than one that traps itself in the perfect crystal, which gains 1.97 eV with its self-interaction avoided. So it may belong or pass to the host, and that charge may not be stable. HSE06 often makes so wide a gap too narrow, by a few tenths of an eV or, in the widest, by over 2 eV, so levels may lie further from one edge or both than is given, and one just inside the true gap may be missed."], "on_the_method": {"known_error": "Only two deep acceptors' levels were checked, which were 0.06 and 0.13 eV deeper than measured."}}, "run_times": {"this_property": ["Our DFT code, r²SCAN single point (30 atoms, 24 k-points): 17 s on 4 vCPUs (Intel Xeon).", "Our DFT code, HSE06 single point with band energies (30 atoms, 15 k-points, bands at 1 k-point): 96 s on 16 vCPUs (AMD EPYC).", "Our DFT code, r²SCAN single point with band energies (30 atoms, 63 k-points, bands at 4 k-points): 12 s on 16 vCPUs (AMD EPYC).", "Our DFT code, r²SCAN DFPT Γ-point phonons, permittivity and Born charges with their ground state (30 atoms, 24 k-points, further k-points of its own for the field's response): 72 s on 16 vCPUs (AMD EPYC).", "pydefect, finite-size charge corrections, 13 runs: 2 to 3 s each on 4 vCPUs, summing to 31 s.", "Its runs, timed or not, include those on the perfect crystal, and the semilocal search for the defect's structures."]}}